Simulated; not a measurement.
{"formula": "CuGa4", "space_group": "Cmmm", "property": "optical response and colour of a metal", "method": {"name": "r²SCAN", "program": "dft", "known_error": "In our tests on 21 metals, its reflectance near 633 nm missed the measured one by 4 percentage points in the median, but by 19 to 28 in copper, TiN and AuAl₂, and in an earlier test by 38 in VN."}, "notes": ["The spectrum is that of independent particles, without local fields or spin–orbit coupling. The free electrons' damping isn't calculated, but taken as 0.1 eV. The transitions between bands are smeared by 0.1 eV, and their lifetimes, which would smooth peaks and dips, are left out.", "A reflectance is a flat surface's at normal incidence, and the colour is that of its mirror reflection in daylight. They and ε are means over polarisations. The film is free-standing and has that mean ε, and the sunlight is AM1.5G. The sphere is far smaller than the wavelength, and a value for a range is a mean over photon energy. The dip is the lowest clear local minimum from 390 to 750 nm, and its place is only rough.", "r²SCAN puts the filled d bands of Cu too high, so any transitions from them begin too low, in a true metal by some tenths of an eV.", "The lowest plasmon is taken as the first energy at which ε₁ rises through zero with an ε₂ under 2, or under 5 if that zero is sharp. The strongest peak of energy loss can lie far higher. Over 8 eV ε₁ often grazes zero, so the plasmon can be many eV wide, and another zero could have counted. Its energy hasn't been tested against measurement."], "structure": {"cell": {"a": 5.78, "b": 10.824, "c": 2.726}, "sites": [["Cu", "2a", 0, 0, 0], ["Ga", "8q", 0.2224, 0.3688, 0.5]], "relaxed_in": "r²SCAN", "starting_structure": "a calculated one from the Alexandria database"}, "values": {"unscreened_plasma_energy_of_free_electrons_eV": 8.26, "least_unscreened_plasma_energy_over_polarisations_eV": 7.9, "polarisation_of_plasmon_and_onset": "none, as they are those of the mean ε", "lowest_plasmon_eV": 14.28, "interband_onset_eV": null, "reflectance_percent": {"450 nm": 81, "550 nm": 79, "633 nm": 78, "650 nm": 77}, "permittivity_at_633_nm": {"ε1": -26, "ε2": 33}, "dip_in_reflectance": {"wavelength_nm": 720, "reflectance_percent": 76}, "interband_ε2": {"0.5 eV": 120, "0.75 eV": 61, "1 eV": 44, "1.25 eV": 43, "1.5 eV": 32, "2 eV": 31, "3 eV": 9.7, "5 eV": 4.0}, "plasmonic_quality_−ε1/ε2_at_633_nm": 0.79, "colour_CIELAB": {"L*": 91, "a*": 0, "b*": -2, "C*": 2}, "sunlight_absorbed_by_an_opaque_piece_percent": 19, "daylight_through_a_10_nm_film_percent": 11, "width_of_hyperbolic_range_eV": 0.0, "absorption_of_a_small_sphere_in_water_um2_per_um3": {"400 to 700 nm": 6.6, "700 to 1350 nm": 2.3}, "mean_interband_ε2_from_800_to_2500_nm": 54}, "ground_state": {"method": "r²SCAN", "program": "dft", "energy_above_hull_meV_per_atom": 65, "magnetic_order": "none"}, "notes_on_the_results": {"notes": ["The free electrons' plasma energy is 8.26 eV (7.9 along a, 8.4 along b and 8.5 along c). With the transitions between bands, the lowest plasmon lies at 14.28 eV, where the mean ε₁ rises through zero and ε₂, with the free electrons' part, is 0.30.", "The mean ε₂ of the transitions between bands is already over 1 at 0.3 eV, the lowest energy that is looked at, so no onset is given. A clear window, in which it stays under 1 just above the plasmon, is looked for only where the plasmon lies under 5 eV.", "At 633 nm, by axis, ε is −14 + 46i along a, −31 + 29i along b and −32 + 25i along c. Depending on the polarisation, it reflects 71% along a, 80% along b and 82% along c, a contrast of 11 points.", "The absorption of a small sphere of it in water has no strong, clear peak between 0.5 and 5 eV, but rises to 104 μm² per μm³ by 5 eV. The sphere's plasmon needs ε₁ near −3.5 and a small ε₂.", "The remaining notes are on the crystal's structure and ground state.", "The crystal's relaxation began in space group C2/c with 10 atoms in the primitive cell, and ended within 0.03 Å of the higher symmetry of space group Cmmm."]}, "run_times": {"this_property": ["r²SCAN single point with independent-particle optics (5 atoms, 640 k-points, 160-point k-mesh for the optics, 64 bands, k·p interpolation between the k-points): 67 s on 4 vCPUs (Intel Xeon)."]}}